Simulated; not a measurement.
{"formula": "CsIO3", "space_group": "R3m", "property": "relaxed structure and ground state", "method": {"name": "B3LYP", "program": "dft", "in_general": "The crystal is relaxed with density functional theory in a plane-wave PAW code, using B3LYP, a hybrid functional that was fitted to molecules, with a fifth of exact exchange, with spin. DFT starts from a learned potential's guess (PET-MAD or PET-OMat) where that lies near the starting structure, and from the starting structure too where the guess goes far. A few collinear magnetic orders are tried wherever a moment survives, and the relaxation keeps the starting symmetry unless such an order lowers it. All this is at 0 K, for perfectly ordered crystals, without zero-point energy, spin–orbit coupling, a Hubbard U or long-range dispersion forces. Here r²SCAN relaxes each crystal first and searches its magnetic orders. B3LYP then relaxes it again on a coarser k-mesh, and its energy is corrected to the usual mesh by the change that r²SCAN shows between the two. In HSE06, where we tested it, that leaves an error of about 2 meV per atom in an insulator, and up to 20 in a metal. Where both functionals give a crystal no moments and a gap of over 0.15 eV, and r²SCAN shows that the coarser mesh displaces its structure, that is corrected in the same way."}, "structure": {"cell": {"a": 6.783, "c": 8.507}, "sites": [["Cs", "3a", 0, 0, 0], ["I", "3a", 0, 0, 0.4868], ["O", "9b", 0.1376, 0.8624, 0.3904]], "relaxed_in": "B3LYP", "starting_structure": "a calculated one from the Open Quantum Materials Database", "before_relaxation": {"space_group": "R3m", "cell": {"a": 6.53, "c": 8.004}, "sites": [["Cs", "3a", 0, 0, 0], ["I", "3a", 0, 0, 0.4803], ["O", "9b", 0.1435, 0.8565, 0.373]]}}, "values": {"volume_Å3_per_atom": 22.6, "density_g_per_cm3": 4.52, "formation_energy_eV_per_atom": -0.88, "band_gap_eV": 4.98, "least_direct_gap_eV": 4.98, "magnetic_order": "none"}, "notes_on_the_results": {"notes": ["Relaxed CsIO₃: space group R3m, 5 atoms in the primitive cell, 22.60 Å³ per atom, 4.52 g/cm³", "Neighbours: Cs has 12 O (3 at 3.29, 6 at 3.44 and 3 at 3.69 Å) [distorted CsO₁₂ cuboctahedron]. I has 3 O at 1.81 Å [IO₃ trigonal pyramid]. O has 1 I at 1.81 Å and 4 Cs (1 at 3.29, 2 at 3.44 and 1 at 3.69 Å). The shortest Cs–I distance is 4.13 Å.", "Formation energy: −0.880 eV per atom, from bcc Cs (space group Im-3m), solid I₂ (space group Cmce) and O₂ molecules.", "Magnetism: no moments.", "r²SCAN had relaxed the crystal to 20.63 Å³ per atom.", "Band gap (B3LYP): 4.98 eV, direct, at the zone-boundary point k = (0, 0, 1.5). On this structure r²SCAN's gap is 3.77 eV, and direct. Here k is in the reciprocal axes of the conventional cell."]}, "run_times": {"this_calculation": ["r²SCAN single point, 4 runs (5 atoms): from 5 s (32 k-points) to 11 s (500 k-points) on 4 vCPUs, summing to 32 s.", "r²SCAN relaxation (5 atoms, 108 k-points, 5 steps): 7 s on 4 vCPUs (AMD EPYC).", "B3LYP relaxation (5 atoms, 32 k-points, 6 steps): 24 s on 16 vCPUs (AMD EPYC).", "r²SCAN single point with band energies, 2 runs (5 atoms, 108 k-points): 8 s (bands at 17 k-points) and 15 s (bands at 69 k-points) on 4 vCPUs (AMD EPYC).", "B3LYP single point (5 atoms, 54 k-points): 5 s on 16 vCPUs (AMD EPYC).", "Together these used 12 vCPU-minutes."]}}